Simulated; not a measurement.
{"formula": "AgPtAsS2", "space_group": "Cmc2_1", "property": "orbital make-up of the electronic states", "method": {"name": "r²SCAN, with Löwdin's projections of the states", "program": "our DFT code", "known_error": "In our tests on 61 crystals, our DFT code and VASP agreed within 0.05 eV on a centre and 1 point on a share nine times in ten, but another choice of orbitals often changes a share by 10 to 60% of itself, and typically moves a centre by 0.1 eV, or by 0.3 for an early metal's d and 0.7 for a metal's p."}, "notes": ["Our DFT code projects the states on free atoms' orbitals, made orthogonal by Löwdin's method, and our own script averages over energy, so counts and shares are approximate.", "A shell's centre is the mean energy of the middle 80% of its filled states, over all its element's atoms, and its marks are the means around their 10% and 90% points. Its count includes its share of the bonds, so a formally empty shell has one too.", "Energies are from the valence-band top, and states are counted down to −12 eV, or −17 for As 4s, As 4p and S 3p. A shell may have gaps between its marks, so its centre is a mean and needn't be a level. Weight in a distant band can pull a mark far out, and the centre too.", "The shares of the highest filled and the lowest empty state are means over any states that are degenerate with them. Those within 0.3 eV can differ, since a flatter band nearby can outweigh that state.", "The rest of the states lies in shells that aren't named, such as most elements' outer s, or in no orbital, as between the atoms. Most metals' empty p shells aren't projected on, so their neighbours' counts and shares take in part of that weight.", "These states are calculated without spin–orbit coupling, which would split Pt 5d.", "The remaining notes are on the crystal's structure and ground state.", "r²SCAN puts Cu's and Ag's filled d levels too high, so such a compound's gap is typically 0.6 to 1.1 eV too narrow, and can close."], "values": {"filled_shells": {"Ag 4d": {"electrons_per_atom": 9.8, "centre_eV": -3.77, "lower_mark_eV": -5.1, "upper_mark_eV": -1.9}, "Pt 5d": {"electrons_per_atom": 8.6, "centre_eV": -4.63, "lower_mark_eV": -6.6, "upper_mark_eV": -2.7}, "As 4s": {"electrons_per_atom": 1.7, "centre_eV": -12.0, "lower_mark_eV": -15.0, "upper_mark_eV": -6.4}, "As 4p": {"electrons_per_atom": 3.2, "centre_eV": -4.84, "lower_mark_eV": null, "upper_mark_eV": -1.8}, "S 3p": {"electrons_per_atom": 4.6, "centre_eV": -3.74, "lower_mark_eV": -6.6, "upper_mark_eV": -0.8}}, "shares_within_0.3_eV_of_the_valence_band_top_percent": {"S 3p": 72, "Ag 4d": 14, "Pt 5d": 7, "As 4p": 4, "the rest": 3}, "shares_within_0.3_eV_of_the_conduction_band_bottom_percent": {"Pt 5d": 33, "S 3p": 31, "As 4s": 10, "As 4p": 10, "Ag 4d": 3, "the rest": 13}, "shares_of_the_highest_filled_state_percent": {"S 3p": 75, "Ag 4d": 13, "Pt 5d": 7, "As 4p": 4, "the rest": 1}, "shares_of_the_lowest_empty_state_percent": {"Pt 5d": 34, "S 3p": 21, "As 4s": 11, "As 4p": 10, "Ag 4d": 2, "the rest": 21}}, "structure": {"cell": {"a": 3.789, "b": 17.255, "c": 5.93}, "sites": [["Ag", "4a", 0, 0.0373, 0], ["Pt", "4a", 0, 0.316, 0.0099], ["As", "4a", 0, 0.2676, 0.4019], ["S", "4a", 0, 0.0989, 0.6107], ["S", "4a", 0, 0.3695, 0.6374]], "relaxed_in": "r²SCAN", "starting_structure": "a calculated one, made by putting other elements into a structure from the Materials Project or the Crystallography Open Database and relaxing it with the learned potential PET-OMat"}, "ground_state": {"method": "r²SCAN", "program": "our DFT code", "energy_above_hull_meV_per_atom": 0, "magnetic_order": "none"}, "notes_on_the_results": {"notes": ["Part of As 4p lies far down, among the s bands, which pull its lower mark down to −9.0 eV, so that isn't given as a value."]}, "run_times": {"this_property": ["Our DFT code, r²SCAN single point with density of states (10 atoms, 320 k-points, 2,250-point k-mesh for the density of states): 60 s on 16 vCPUs (AMD EPYC)."]}}